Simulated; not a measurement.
{"formula": "C18H14Br4N2O6", "space_group": "P-1", "property": "band gap", "method": {"name": "HSE06, without phonons or spin–orbit coupling, but for the values that name the coupling", "program": "dft", "known_error": ""}, "notes": ["Coordinates of k are in the reciprocal axes of the conventional cell."], "values": {"band_gap_eV": 2.93, "gap_type": "indirect, but nearly direct", "valence_top_at": "zone-boundary point k = (0, 0.5, 0)", "conduction_bottom_at": "zone-boundary point k = (0.5, 0, 0)", "least_direct_gap_eV": 2.96, "least_direct_gap_at": "zone-boundary point k = (0, 0.5, 0)", "band_gap_with_spin_orbit_eV": 2.92}, "structure": {"cell": {"a": 6.375, "b": 9.093, "c": 9.663, "alpha": 65.5, "beta": 88.25, "gamma": 75.61}, "sites": [["C", "2i", 0.0772, 0.1373, 0.4786], ["C", "2i", 0.0835, 0.4834, 0.9497], ["C", "2i", 0.0914, 0.8962, 0.428], ["C", "2i", 0.1263, 0.3358, 0.9287], ["C", "2i", 0.1686, 0.034, 0.4072], ["C", "2i", 0.1914, 0.7853, 0.3486], ["C", "2i", 0.2041, 0.5987, 0.8724], ["C", "2i", 0.281, 0.3086, 0.8331], ["C", "2i", 0.3542, 0.566, 0.7764], ["H", "2i", 0.0405, 0.2409, 0.9846], ["H", "2i", 0.1121, 1.005, 0.8676], ["H", "2i", 0.1861, 0.7145, 0.8845], ["H", "2i", 0.2291, 0.883, 0.0271], ["H", "2i", 0.3215, 0.1957, 0.8144], ["H", "2i", 0.448, 0.652, 0.7106], ["H", "2i", 0.5035, 0.4013, 0.6819], ["O", "2i", 0.1204, 0.8323, 0.2134], ["O", "2i", 0.2446, 0.9161, 0.9185], ["O", "2i", 0.3386, 0.6571, 0.4245], ["N", "2i", 0.3889, 0.4237, 0.7588], ["Br", "2i", 0.1754, 0.3265, 0.4524], ["Br", "2i", 0.3988, 0.0738, 0.2801]], "relaxed_in": "r²SCAN+rVV10", "starting_structure": "a measured one from the Crystallography Open Database"}, "ground_state": {"method": "r²SCAN+rVV10", "program": "dft", "energy_above_hull_meV_per_atom": 252, "band_gap_eV": 2.19, "magnetic_order": "none"}, "notes_on_the_results": {"notes": ["The gap with spin–orbit coupling is HSE06's, less the 0.01 eV that the coupling takes from the gap in r²SCAN on this structure."]}, "run_times": {"this_property": ["HSE06 single point with band energies (44 atoms, 24 k-points, bands at 4 k-points): 30 s on 32 vCPUs (AMD EPYC).", "r²SCAN single point, 2 runs (44 atoms): 7 s (24 k-points) and 18 s (80 k-points) on 16 vCPUs (AMD EPYC).", "r²SCAN single point with band energies, 3 runs (44 atoms, 24 k-points): from 9 s (bands at 15 k-points) to 24 s (bands at 117 k-points) on 16 vCPUs (AMD EPYC), summing to 55 s.", "r²SCAN+SOC single point with band energies (44 atoms, 24 k-points, with a search for the band edges over many further k-points): 24 s on 16 vCPUs (AMD EPYC).", "Together these used 44 vCPU-minutes.", "Of these, the runs added for a study of the band edges with spin–orbit coupling (methods run: r²SCAN, r²SCAN+SOC) used 28 vCPU-minutes.", "A calculation may also rest on runs that weren't added for it."]}}